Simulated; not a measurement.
{"formula": "C16H17NO4SZn", "space_group": "P2_1", "property": "orbital make-up of the electronic states", "method": {"name": "r²SCAN+rVV10, with Löwdin's projections of the states", "program": "our DFT code", "known_error": "In our tests on 61 crystals, our DFT code and VASP agreed within 0.05 eV on a centre and 1 point on a share nine times in ten, but another choice of orbitals often changes a share by 10 to 60% of itself, and typically moves a centre by 0.1 eV, or by 0.3 for an early metal's d and 0.7 for a metal's p."}, "notes": ["Our DFT code projects the states on free atoms' orbitals, made orthogonal by Löwdin's method, and our own script averages over energy, so counts and shares are approximate.", "A shell's centre is the mean energy of the middle 80% of its filled states, over all its element's atoms, and its marks are the means around their 10% and 90% points. Its count includes its share of the bonds, so a formally empty shell has one too.", "What a shell has below the lowest energy that is counted, as in the 2s bands of N, O and F, is left out, so its count can be short.", "In our tests against measurement (in arXiv:1505.05245 and arXiv:2007.11150), r²SCAN put the d states of Zn and Cd 1.6 to 3.2 eV too high.", "Energies are from the valence-band top, and states are counted down to −12 eV, or −17 for Zn 3d. A shell may have gaps between its marks, so its centre is a mean and needn't be a level. Weight in a distant band can pull a mark far out, and the centre too.", "The shares of the highest filled and the lowest empty state are means over any states that are degenerate with them. Those within 0.3 eV can differ, since a flatter band nearby can outweigh that state.", "The rest of the states lies in shells that aren't named, such as most elements' outer s, or in no orbital, as between the atoms. Most metals' empty p shells aren't projected on, so their neighbours' counts and shares take in part of that weight.", "The remaining notes are on the crystal's structure and ground state.", "The gap in r²SCAN+rVV10 is typically 20 to 30% too narrow, by our tests."], "values": {"filled_shells": {"N 2p": {"electrons_per_atom": 3.6, "centre_eV": -4.65, "lower_mark_eV": -9.0, "upper_mark_eV": -0.7}, "H 1s": {"electrons_per_atom": 0.7, "centre_eV": -5.85, "lower_mark_eV": -9.7, "upper_mark_eV": -3.3}, "Zn 3d": {"electrons_per_atom": 9.9, "centre_eV": -4.91, "lower_mark_eV": -6.5, "upper_mark_eV": -3.2}, "C 2p": {"electrons_per_atom": 2.8, "centre_eV": -5.29, "lower_mark_eV": -9.3, "upper_mark_eV": -1.7}, "O 2p": {"electrons_per_atom": 4.8, "centre_eV": -3.98, "lower_mark_eV": -7.9, "upper_mark_eV": -1.2}, "S 3p": {"electrons_per_atom": 2.6, "centre_eV": -5.21, "lower_mark_eV": -7.4, "upper_mark_eV": -1.3}}, "shares_within_0.3_eV_of_the_valence_band_top_percent": {"C 2p": 65, "O 2p": 19, "N 2p": 12, "Zn 3d": 1, "H 1s": 1, "the rest": 2}, "shares_within_0.3_eV_of_the_conduction_band_bottom_percent": {"C 2p": 72, "N 2p": 17, "O 2p": 7, "H 1s": 1, "the rest": 4}, "shares_of_the_highest_filled_state_percent": {"C 2p": 63, "O 2p": 22, "N 2p": 11, "Zn 3d": 1, "S 3p": 1, "H 1s": 1, "the rest": 2}, "shares_of_the_lowest_empty_state_percent": {"C 2p": 74, "N 2p": 13, "O 2p": 8, "H 1s": 1, "the rest": 4}}, "structure": {"cell": {"a": 9.503, "b": 7.559, "c": 11.45, "beta": 107.6}, "sites": [["N", "2a", 0.0227, -0.001, 0.281], ["H", "2a", -0.0189, 0.092, 0.9433], ["H", "2a", 0.0336, 0.5643, 0.8993], ["H", "2a", 0.0252, 0.1445, 0.7495], ["H", "2a", 0.1335, 0.7034, 0.7745], ["H", "2a", 0.1371, 0.4017, 0.4379], ["H", "2a", 0.1689, 0.3029, 0.3056], ["H", "2a", 0.2246, 0.3528, 0.6846], ["H", "2a", 0.2541, 0.0414, 0.7105], ["H", "2a", 0.2481, 0.515, 0.3623], ["H", "2a", 0.2641, 0.418, 0.8393], ["H", "2a", 0.3411, 0.5382, 0.7404], ["H", "2a", 0.4362, 0.8667, 0.8708], ["H", "2a", 0.3975, 0.1603, 0.2998], ["H", "2a", 0.4278, 0.6745, 0.5814], ["H", "2a", 0.4814, 0.6698, 0.2697], ["H", "2a", 0.5108, 0.7238, 0.0663], ["H", "2a", 0.4942, 0.3688, 0.3386], ["Zn", "2a", 0.168, 0.9346, 0.4403], ["C", "2a", 0.0479, 0.9971, 0.1757], ["C", "2a", 0.0824, 0.0414, 0.9314], ["C", "2a", 0.0849, 0.6615, 0.5833], ["C", "2a", 0.1069, 0.0728, 0.8204], ["C", "2a", 0.1096, 0.5896, 0.7124], ["C", "2a", 0.1712, 0.9209, 0.1479], ["C", "2a", 0.1861, 0.9488, 0.0268], ["C", "2a", 0.2156, 0.3845, 0.3865], ["C", "2a", 0.2364, 0.0147, 0.7978], ["C", "2a", 0.2437, 0.4669, 0.746], ["C", "2a", 0.2809, 0.8212, 0.2369], ["C", "2a", 0.3134, 0.8818, 0], ["C", "2a", 0.3367, 0.9182, 0.8866], ["C", "2a", 0.4006, 0.7469, 0.2014], ["C", "2a", 0.4166, 0.778, 0.0892], ["C", "2a", 0.4692, 0.2416, 0.3726], ["O", "2a", 0.0256, 0.1137, 0.5019], ["O", "2a", 0.1843, 0.7662, 0.5726], ["O", "2a", 0.279, 0.7931, 0.3474], ["O", "2a", 0.3368, 0.1028, 0.5235], ["S", "2a", 0.3786, 0.2846, 0.4855]], "relaxed_in": "r²SCAN+rVV10", "starting_structure": "a measured one from the Crystallography Open Database"}, "ground_state": {"method": "r²SCAN+rVV10", "program": "our DFT code", "energy_above_hull_meV_per_atom": 194, "magnetic_order": "none"}, "notes_on_the_results": {"notes": ["The remaining notes are on the crystal's structure and ground state.", "Its volume ends 6% smaller than in the measured structure from which it began. The calculation leaves out thermal and zero-point expansion."]}, "run_times": {"this_property": ["Our DFT code, r²SCAN+rVV10 single point with density of states (80 atoms, 36 k-points, 240-point k-mesh for the density of states): 5.9 min on 16 vCPUs (AMD EPYC)."]}}